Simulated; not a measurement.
{"formula": "Cs2NaYbCl6", "space_group": "Fm-3m", "property": "orbital make-up of the electronic states", "method": {"name": "r²SCAN+rVV10, with Löwdin's projections of the states", "program": "our DFT code", "known_error": "In our tests on 61 crystals, our DFT code and VASP agreed within 0.05 eV on a centre and 1 point on a share nine times in ten, but another choice of orbitals often changes a share by 10 to 60% of itself, and typically moves a centre by 0.1 eV, or by 0.3 for an early metal's d and 0.7 for a metal's p."}, "notes": ["Our DFT code projects the states on free atoms' orbitals, made orthogonal by Löwdin's method, and our own script averages over energy, so counts and shares are approximate.", "A shell's centre is the mean energy of the middle 80% of its filled states, over all its element's atoms, and its marks are the means around their 10% and 90% points. Its count includes its share of the bonds, so a formally empty shell has one too.", "Energies are from the valence-band top, and states are counted down to −12 eV, or −17 for Cs 5p, Yb 5d and Cl 3p. A shell may have gaps between its marks, so its centre is a mean and needn't be a level. Weight in a distant band can pull a mark far out, and the centre too.", "The shares of the highest filled and the lowest empty state are means over any states that are degenerate with them. Those within 0.3 eV can differ, since a flatter band nearby can outweigh that state.", "The rest of the states lies in shells that aren't named, such as most elements' outer s, or in no orbital, as between the atoms. Most metals' empty p shells aren't projected on, so their neighbours' counts and shares take in part of that weight.", "The empty d shell of Cs isn't projected on, so the other atoms' shares take in part of that weight.", "The d shell of Yb is wide enough to take in part of the neighbours' states, so its weight in the filled states can be too high.", "These states are calculated without spin–orbit coupling, which would split Cs 5p and Yb 4f.", "The remaining notes are on the crystal's structure and ground state.", "r²SCAN binds trivalent Yb too weakly, by about 0.6 eV for each Yb atom beyond its usual error, and divalent YbCl₂ by 0.4, in our tests against measurement. It also puts Yb's filled 4f levels too high, which narrows the gap of a compound of divalent Yb or closes it.", "Beside the open 4f shell of trivalent Ce, Eu or Yb, the gap in r²SCAN+rVV10 usually opens at the 4f levels, and was 4 to 8 times too narrow in our tests on five oxides.", "With spin–orbit coupling a gap in r²SCAN+rVV10 is usually too narrow, so it needn't be nearer the real one than the gap without.", "r²SCAN+rVV10 can choose the wrong magnetic order, or give one to a crystal that really has none."], "caution": "The crystal's structure or ground state is in some doubt; see the notes after the results.", "values": {"filled_shells": {"Cs 5p": {"electrons_per_atom": 6.0, "centre_eV": -5.81, "lower_mark_eV": -5.9, "upper_mark_eV": -5.7}, "Yb 5d": {"electrons_per_atom": 2.0, "centre_eV": null, "lower_mark_eV": null, "upper_mark_eV": -1.3}, "Yb 4f": {"electrons_per_atom": 13.1, "centre_eV": -1.39, "lower_mark_eV": -2.2, "upper_mark_eV": -0.4}, "Cl 3p": {"electrons_per_atom": 5.6, "centre_eV": -1.07, "lower_mark_eV": -2.1, "upper_mark_eV": -0.2}}, "shares_within_0.3_eV_of_the_valence_band_top_percent": {"Cl 3p": 82, "Yb 4f": 17, "the rest": 1}, "shares_within_0.3_eV_of_the_conduction_band_bottom_percent": {"Yb 4f": 87, "Cl 3p": 13, "the rest": 1}, "shares_of_the_highest_filled_state_percent": {"Cl 3p": 69, "Yb 4f": 30, "the rest": 1}, "shares_of_the_lowest_empty_state_percent": {"Yb 4f": 89, "Cl 3p": 10, "the rest": 1}}, "structure": {"cell": {"a": 10.569}, "sites": [["Cs", "8c", 0.25, 0.25, 0.25], ["Na", "4a", 0, 0, 0], ["Yb", "4b", 0.5, 0.5, 0.5], ["Cl", "24e", 0.2559, 0, 0]], "relaxed_in": "r²SCAN+rVV10", "starting_structure": "a calculated one from the Materials Project"}, "ground_state": {"method": "r²SCAN+rVV10", "program": "our DFT code", "energy_above_hull_meV_per_atom": 0, "magnetic_order": "antiferromagnetic", "kind_of_order_is_decided_in_this_method": false}, "notes_on_the_results": {"notes": ["Part of Yb 5d lies far down, among the s bands, which pull its lower mark down to −13.3 eV, and can pull its centre too, which comes out at −4.58 eV, so neither is given as a value.", "The highest energy at which Cs 5p holds most of the states is −5.70 eV, and the next band begins 2.60 eV above that.", "The remaining notes are on the crystal's structure and ground state.", "The magnetic order is undecided, since the lowest states are too close to rank with confidence. The spins lie 7.5 Å or more apart and hardly couple, so they would be paramagnetic at all but the lowest temperatures.", "A distortion to a lower symmetry strains the crystal by up to 0.5%, which is averaged out in the structure that is given."]}, "run_times": {"this_property": ["Our DFT code, r²SCAN+rVV10 single point with density of states (20 atoms, 5×5×5 k-mesh, 9×9×9 k-mesh for the density of states, spin-polarised): 88 s on 16 vCPUs (AMD EPYC)."]}}